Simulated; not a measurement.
{"formula": "NbAuBi", "space_group": "I4/mmm", "property": "Mössbauer parameters", "of": {"nucleus": "197Au"}, "method": {"name": "r²SCAN", "program": "dft", "known_error": "Those of linear gold(I) were 11 to 38% too small, and those of square-planar gold(III) up to 1.9 mm/s off, most of all where the measured one is near zero."}, "notes": ["Spin–orbit coupling is left out, which can move the gradients at and beside Au and Bi. In our tests it moved some heavy elements' by next to nothing, and Bi's in Bi₂Se₃ by over half.", "The line was fitted to shifts from −1.47 to +2.45 mm/s, so one outside that range may be further off."], "structure": {"cell": {"a": 4.231, "c": 14.711}, "sites": [["Nb", "4c", 0, 0.5, 0], ["Au", "4e", 0, 0, 0.1321], ["Bi", "4e", 0, 0, 0.3426]], "relaxed_in": "r²SCAN", "starting_structure": "a calculated one from the Alexandria database"}, "values": {"sites": {"Au": {"isomer_shift_mm_per_s": null, "quadrupole_splitting_mm_per_s": 0.38, "Vzz_1e21_V_per_m2": 3.61, "asymmetry": 0, "Vzz_axis": "along c (towards a neighbouring Bi)"}}}, "ground_state": {"method": "r²SCAN", "program": "dft", "energy_above_hull_meV_per_atom": 42, "magnetic_order": "none"}, "notes_on_the_results": {"notes": ["The parameters are for atoms at rest. Velocities are for the γ ray of 77.3 keV. The splitting has the sign of eQVzz, for the ground level's tabulated quadrupole moment Q of +547 mb (Stone, IAEA, INDC(NDS)-0833, 2021).", "At Au the isomer shift comes out as +3.58 mm/s.", "At Au, a coarser mesh of k-points changes the quadrupole splitting by 0.02 mm/s.", "By Löwdin's projections in the DFT code, Au's d orbitals hold 9.61 electrons, and dxy + dx²−y² − (dxz + dyz)/2 − dz² is 0.00, with z along the axis of Vzz. These counts move charge from anions to cations, so they compare only between sites with like neighbours, and to about 0.03 electron. A positive imbalance makes Vzz more positive, but uneven p orbitals, which aren't counted, often outweigh it.", "The isomer shift is against a source in Pt, from the density at the nucleus by a straight line that is fitted to the measured shifts of 12 sites. It misses those by nearly a fifth of their range, so the shift isn't given as a value."]}, "run_times": {"this_property": ["r²SCAN single point with electric field gradients (6 atoms, 3,087 k-points): 62 s on 4 vCPUs (Intel Xeon).", "r²SCAN single point with electric field gradients on a coarser k-mesh as a check (6 atoms, 1,728 k-points): 93 s on 4 vCPUs (Intel Xeon).", "r²SCAN single point (6 atoms, 800 k-points): 16 s on 4 vCPUs (AMD EPYC).", "Together these used 11 vCPU-minutes."]}}